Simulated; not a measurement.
{"formula": "GeSe2", "space_group": "I-42d", "property": "lattice thermal conductivity", "of": {"temperature_K": 300}, "method": {"name": "the phonons' Boltzmann equation with three-phonon, four-phonon and isotope scattering, and wave-like tunnelling between branches, on forces from r²SCAN+rVV10", "program": "The DFT code, phono3py 4.13 and FourPhonon 1.3, with our own scripts for the force constants", "known_error": "In our test of r²SCAN near 300 K on 44 crystals that are bonded in three dimensions, it lay typically 13% above single crystals' measured values and 50% above polycrystals', and one in ten was off by a factor of 2."}, "notes": ["The conductivity is a mean over directions, for the perfect lattice as it is at 0 K, whether or not that survives to this temperature.", "The force constants were fitted to the forces in 156 randomly displaced supercells, with Born charges found by perturbation theory with r²SCAN.", "The strongest bonds set the cubic forces' share, which says little of a loosely held atom.", "The carriers' medians are weighted by the heat that each mode carries, and that of the free path needn't be the product of the other two. These medians follow whichever modes still carry the heat, so more scattering can raise them.", "Branches are counted from the lowest at each wavevector.", "The phonons' mesh has 2,366 wavevectors, and a listed mode's share of the heat is that of all its equivalent wavevectors together. The modes nearest Γ also stand for the longer waves that the mesh misses, so their shares, and those of the lowest frequencies, depend on the mesh.", "Tunnelling between branches is in the conductivity, and is left out of the shares of the heat and of the medians. Tunnelling isn't calculated again for any figure in grains, with one isotope or without four-phonon scattering.", "The grains' walls are taken to scatter every phonon.", "Wavevectors q are in the reciprocal axes of the conventional cell.", "The remaining notes are on the crystal's structure and ground state.", "The gap in r²SCAN+rVV10 is typically 20 to 30% too narrow, by our tests."], "values": {"conductivity_W_per_m_K": 3.6, "conductivity_by_axis_W_per_m_K": {"a": 3.0, "b": 3.0, "c": 4.7}, "isotopically_pure_conductivity_W_per_m_K": 3.7, "conductivity_in_100_nm_grains_W_per_m_K": 2.6, "lattice_thermal_diffusivity_mm2_per_s": 2.5, "isochoric_heat_capacity_MJ_per_m3_K": 1.44, "heat_carriers": {"median_free_path_nm": 27, "median_speed_km_per_s": 1.6, "median_lifetime_ps": 16, "percent_of_heat_capacity_that_carries_half_the_heat": 3.0}, "frequency_below_which_heat_is_carried_cm-1": {"50%": 40, "90%": 99}, "percent_of_heat_by_frequency_cm-1": {"0 to 20": 18, "20 to 40": 33, "40 to 60": 22, "60 to 80": 12, "80 to 100": 7, "100 to 120": 4, "120 to 140": 3, "over 140": 4}, "percent_of_heat_by_branch": {"1": 32, "2": 21, "3": 20, "4": 3, "5": 6, "6": 5, "7 to 18": 13}, "modes_that_carry_the_most_heat": [{"branch": 3, "at": "q = (0, 0, 1/7)", "equivalent_wavevectors": 2, "frequency_cm-1": 15, "speed_km_per_s": 3.0, "lifetime_ps": 200, "percent_of_heat": 2.2}, {"branch": 3, "at": "q = (1/13, 0, 1/7)", "equivalent_wavevectors": 8, "frequency_cm-1": 24, "speed_km_per_s": 3.5, "lifetime_ps": 34, "percent_of_heat": 1.6}, {"branch": 3, "at": "q = (1/13, 0, 0)", "equivalent_wavevectors": 4, "frequency_cm-1": 14, "speed_km_per_s": 3.0, "lifetime_ps": 70, "percent_of_heat": 1.3}, {"branch": 1, "at": "q = (2/13, 1/13, 1/7)", "equivalent_wavevectors": 16, "frequency_cm-1": 17, "speed_km_per_s": 2.2, "lifetime_ps": 44, "percent_of_heat": 1.2}, {"branch": 2, "at": "q = (1/13, 0, 0)", "equivalent_wavevectors": 4, "frequency_cm-1": 11, "speed_km_per_s": 2.4, "lifetime_ps": 95, "percent_of_heat": 1.1}, {"branch": 1, "at": "q = (1/13, 0, 2/7)", "equivalent_wavevectors": 8, "frequency_cm-1": 19, "speed_km_per_s": 2.5, "lifetime_ps": 57, "percent_of_heat": 1.1}, {"branch": 1, "at": "q = (1/13, 0, 0)", "equivalent_wavevectors": 4, "frequency_cm-1": 6, "speed_km_per_s": 1.5, "lifetime_ps": 230, "percent_of_heat": 1.1}, {"branch": 1, "at": "q = (1/13, 0, 1/7)", "equivalent_wavevectors": 8, "frequency_cm-1": 9, "speed_km_per_s": 1.4, "lifetime_ps": 130, "percent_of_heat": 1.0}], "heat_capacity_weighted_anharmonic_linewidth_percent_of_frequency": 0.89, "cubic_forces_at_classical_thermal_displacements_percent_of_harmonic": 17, "four_phonon_percent_of_heat_carrying_phonons_scattering": 12, "tunnelling_percent_of_conductivity": 2}, "structure": {"cell": {"a": 5.798, "c": 9.629}, "sites": [["Ge", "4a", 0, 0, 0], ["Se", "8d", 0.2474, 0.25, 0.125]], "relaxed_in": "r²SCAN+rVV10", "starting_structure": "a calculated one from the Materials Project"}, "ground_state": {"method": "r²SCAN+rVV10", "program": "dft", "energy_above_hull_meV_per_atom": 0, "magnetic_order": "none"}, "notes_on_the_results": {"notes": ["The conductivity would be 15% higher without four-phonon scattering, and 1% higher in the relaxation-time approximation.", "Our own correction for the longest sound waves, which phono3py's mesh samples poorly, gives 6% of the conductivity.", "A separate calculation of its harmonic spectrum, by frozen waves, found no imaginary mode at its own wavevectors."]}, "run_times": {"this_property": ["Drawing of randomly displaced supercells: 1 s on 4 vCPUs (AMD EPYC).", "r²SCAN+rVV10 single point, 70 runs: from 12 s (30 atoms, 2×2×2 k-mesh) to 41 s (30 atoms, 16 k-points) on 16 vCPUs, summing to 34 min.", "r²SCAN+rVV10 single point, 90 runs: from 21 s (18 atoms, 12 k-points) to 1.8 min (30 atoms, 6 k-points) on 4 vCPUs, summing to 67 min.", "r²SCAN DFPT permittivity and Born charges with their ground state (6 atoms, 5×5×5 k-mesh, 6×6×6 k-mesh for the field's response in a reduced basis): 7.8 min on 4 vCPUs (Intel Xeon).", "phono3py and FourPhonon, phonon Boltzmann transport with three-phonon scattering and randomly sampled four-phonon processes, after a fit of force constants to given forces (6 atoms, 2,366 three-phonon q-points): 2.1 min on 16 vCPUs (AMD EPYC).", "Together these used 15 vCPU-hours."]}}